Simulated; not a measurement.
{"material": "amorphous SiO₂/largely crystalline HfO₂ with an oxide layer of 50% Sr and 50% Y", "family": "dipole layers between amorphous silica and largely crystalline hafnia", "design": {"dopant": "Sr", "codopant": "Y", "share": 50}, "added_cations_1e14_per_cm2": {"Sr": 3.63, "Y": 3.63}, "method": "Learned potentials made this structure. NEP89 quenched the two films, and PET-MAD relaxed them, and then, with every mass set to 25 u, melted the middle of the stack at 5000 K, held it at 3200 K for 4.5 ps, cooled it to 1400 K in 9 ps and then to 100 K, and relaxed it. r²SCAN at 500 eV (PAW, Γ point, dipole correction) then relaxed it for up to 12 steps, towards 0.12 eV/Å. Atoms tagged 0 stayed where the potentials put them, and those tagged 2 moved as one body. The undoped stacks' and crystalline oxides' values were calculated beforehand in the DFT code, with the same PAW files. A threshold shift is the vacuum step of a blank, which is the same stack with a layer of HfO₂, less this stack's.", "check_against_measurements": "This method missed its check: for six elements, differences between mean shifts were 0.32 V off, where 0.25 was allowed and predicting no change gives 0.44. That supports a large change's direction, and not its size. The other quantities are unchecked. Measured with Sr alone, in other stacks: the most negative of five caps of unknown dose (Kirsch et al., Applied Physics Letters, 2008), whose shifts were 0.25 to 0.6 V in size (Sivasubramani et al., VLSI Symposium 2007). Measured with Y alone, in other stacks: −0.14 V for 0.1 nm of its oxide, and −0.22 V for 0.7 nm (Zheng et al., IEEE Transactions on Electron Devices, 2022).", "limits": "There is no silicon channel, gate metal or fixed charge, and the layer was put at the interface by hand. The potentials have no explicit long-range electrostatics. PET-MAD's energies favour large dipoles more than r²SCAN's do, so it probably exaggerates differences between layers. The slab's free faces can set its gap. The melt's height is fixed by an assumed volume for each oxide, which the added thickness mostly repeats.", "note": "This is one small glass. Its step scatters from glass to glass by 0.6 to 1.2 V, depending on the layer, so only the mean of many is a prediction. A state's shares are as the DFT code divides it among the atoms, and another division would give other shares.", "zero_of_the_shifts": "The blank only adds HfO₂ to HfO₂, which should shift nothing, yet its vacuum step lies 0.26 ± 0.05 V from that of the stack with no layer, for an unknown cause. So the zero of these shifts is unsure by about that much, and those from the blank were mostly more negative than the measured ones.", "threshold_shift_of_all_cells_V": {"mean": -0.611, "standard_error": 0.078, "cells": 128, "mean_from_the_stack_with_no_layer": -0.346}, "r2SCAN": {"vacuum_step_hafnia_less_silica_eV": -0.979, "slab_gap_eV": 3.93, "highest_filled_state_shares": {"O": 0.95, "Si": 0.03, "Hf": 0.0, "Y": 0.01, "Sr": 0.01}, "lowest_empty_state_shares": {"O": 0.39, "Si": 0.0, "Hf": 0.61, "Y": 0.0, "Sr": 0.0}, "threshold_shift_V": 0.205, "largest_force_left_eV_per_angstrom": 0.464, "dopants": {"Sr": {"effective_coordination_number": 5.59, "oxygen_bond_angstrom": 2.55, "share_of_its_oxygens_on_Si": 0.5, "share_of_its_oxygens_on_Hf": 0.55}, "Y": {"effective_coordination_number": 4.89, "oxygen_bond_angstrom": 2.251, "share_of_its_oxygens_on_Si": 0.5, "share_of_its_oxygens_on_Hf": 0.44}}, "Si_O_Si_bridges": 41, "oxygens_on_one_Si": 14, "O_O_bonds": 0}, "structure_from_the_learned_potentials": {"cell_angstrom": [10.5, 10.5, 29.0], "elements": "O O O O O O Si O O O O Si O Si O O O O O O Si Si O O O Si O O Si Si O O Si O O O Si Si O O O Si O Si O Si O O O O O Si Si Si O O Si Si O Si O Si O Si O O O Si O O O Si O O O Hf O O O Hf Hf Hf O O O Hf Hf O O O O O O O O O O O Hf O O Hf O Hf O Hf O O Hf Hf O O Hf O O Hf Hf Hf O O O O O Hf Hf Hf O O O O O O Hf O O O Hf Hf O O Hf Hf O O O O O O Y O Y Sr Sr O Sr O O Y Sr Y O O", "tags": "100011010110110101000100011010111101001101001011100110001101101100100010121122221211212212122221111112212112212121122112222121111212211211122212111111111111111111", "positions_angstrom": [[0.055, 4.975, 12.62], [0.661, 9.747, 8.101], [6.392, 0.08, 5.836], [7.056, 6.276, 7.726], [9.292, 1.567, 11.937], [6.704, 4.286, 9.628], [3.548, 4.322, 8.348], [0.573, 8.149, 13.028], [1.014, 5.761, 5.478], [2.018, 9.08, 10.497], [8.728, 6.837, 12.736], [2.032, 4.522, 5.777], [5.324, 0.624, 13.354], [6.096, 8.871, 9.745], [0.21, 8.219, 5.983], [8.818, 1.996, 9.384], [8.786, 9.761, 6.826], [3.847, 5.399, 9.483], [6.623, 9.384, 8.25], [3.448, 2.837, 8.995], [7.683, 5.137, 8.657], [3.86, 10.495, 13.616], [4.848, 4.446, 7.378], [6.923, 8.059, 5.9], [3.56, 4.6, 5.125], [10.221, 6.515, 9.544], [5.401, 5.177, 11.642], [0.083, 6.417, 7.889], [1.563, 10.186, 9.393], [8.781, 2.547, 7.85], [7.08, 9.591, 10.744], [2.428, 4.202, 12.008], [3.442, 8.711, 11.202], [3.584, 9.122, 12.767], [0.452, 0.403, 5.722], [0.342, 3.246, 10.598], [10.4, 6.648, 6.279], [6.131, 1.59, 6.403], [0.943, 5.688, 10.231], [0.313, 7.206, 16.36], [1.228, 3.154, 5.328], [1.001, 4.509, 11.356], [7.602, 1.926, 6.962], [0.953, 1.858, 6.289], [9.974, 7.818, 10.536], [5.069, 4.354, 5.772], [8.774, 5.792, 9.651], [5.883, 7.211, 9.913], [6.066, 2.648, 11.705], [2.431, 1.623, 6.898], [10.278, 2.245, 7.343], [9.99, 1.884, 10.536], [9.678, 8.096, 12.201], [3.51, 1.493, 8.091], [5.62, 2.829, 5.451], [5.017, 1.381, 7.557], [9.458, 7.96, 16.793], [6.607, 4.092, 11.253], [8.871, 6.285, 5.793], [4.733, 6.225, 10.552], [0.634, 0.75, 10.193], [7.275, 6.494, 6.134], [7.973, 4.426, 12.024], [8.976, 5.255, 13.001], [2.263, 4.556, 7.389], [8.531, 4.134, 7.718], [4.606, 9.329, 10.263], [10.399, 9.663, 6.655], [6.222, 5.468, 5.379], [3.064, 0.186, 8.9], [3.628, 7.105, 11.329], [7.186, 9.444, 6.715], [9.73, 9.28, 17.768], [4.031, 10.259, 23.863], [5.737, 1.739, 17.849], [9.212, 8.184, 19.793], [9.268, 2.612, 21.861], [7.527, 7.819, 23.817], [7.533, 10.262, 23.865], [5.778, 3.86, 23.445], [5.739, 2.3, 19.718], [7.53, 1.202, 22.34], [9.45, 1.504, 18.058], [7.567, 1.349, 20.206], [4.029, 2.566, 23.812], [0.595, 0.278, 18.468], [4.034, 6.446, 22.339], [9.28, 0.082, 22.051], [5.749, 6.312, 18.348], [4.028, 5.01, 23.871], [4.042, 9.132, 19.779], [2.274, 2.606, 21.86], [0.534, 5.006, 23.875], [9.275, 7.86, 21.86], [5.782, 0.083, 22.048], [9.553, 4.312, 18.467], [3.8, 2.956, 14.791], [0.482, 9.441, 20.009], [2.498, 2.7, 19.754], [7.663, 6.644, 20.225], [0.461, 6.793, 19.986], [5.783, 9.111, 23.437], [5.776, 2.61, 21.857], [3.855, 5.38, 18.58], [7.528, 5.011, 23.875], [2.255, 2.962, 16.167], [3.579, 10.2, 15.209], [0.524, 2.564, 23.816], [9.277, 3.861, 23.45], [5.686, 8.065, 19.579], [5.782, 5.33, 22.055], [3.978, 1.366, 20.239], [7.53, 6.45, 22.345], [3.963, 6.662, 20.252], [5.407, 8.779, 17.464], [2.284, 9.108, 23.438], [0.534, 6.444, 22.343], [9.094, 2.612, 19.687], [1.097, 4.588, 16.403], [2.29, 7.855, 21.853], [7.523, 2.568, 23.818], [4.037, 7.817, 23.811], [9.282, 5.334, 22.063], [2.298, 8.215, 19.743], [4.03, 1.197, 22.338], [0.622, 5.758, 18.04], [2.466, 6.895, 18.125], [8.163, 8.25, 15.943], [0.56, 1.7, 20.126], [0.539, 7.814, 23.81], [4.31, 3.809, 19.755], [2.282, 5.328, 22.053], [9.281, 9.113, 23.443], [3.925, 4.123, 17.049], [9.084, 6.872, 18.069], [0.532, 10.255, 23.868], [7.62, 5.349, 18.561], [3.6, 8.856, 16.679], [1.908, 4.509, 19.073], [2.278, 0.08, 22.049], [0.529, 1.196, 22.342], [2.28, 3.86, 23.445], [3.748, 7.297, 15.572], [5.783, 7.859, 21.853], [0.653, 2.082, 15.36], [2.752, 1.022, 12.985], [7.623, 1.937, 15.596], [7.452, 9.089, 19.464], [3.952, 2.785, 12.622], [2.046, 1.832, 17.933], [9.272, 3.227, 15.955], [6.206, 6.847, 15.74], [7.414, 10.477, 17.262], [7.294, 3.755, 19.648], [0.438, 0.25, 13.381], [2.072, 9.488, 17.932], [8.936, 9.481, 12.613], [5.753, 2.953, 16.1], [1.67, 6.509, 14.319], [7.332, 0.504, 12.23], [8.799, 4.796, 14.519], [7.122, 4.629, 16.76]]}, "structure_after_r2SCAN": {"cell_angstrom": [10.5, 10.5, 29.0], "elements": "O O O O O O Si O O O O Si O Si O O O O O O Si Si O O O Si O O Si Si O O Si O O O Si Si O O O Si O Si O Si O O O O O Si Si Si O O Si Si O Si O Si O Si O O O Si O O O Si O O O Hf O O O Hf Hf Hf O O O Hf Hf O O O O O O O O O O O Hf O O Hf O Hf O Hf O O Hf Hf O O Hf O O Hf Hf Hf O O O O O Hf Hf Hf O O O O O O Hf O O O Hf Hf O O Hf Hf O O O O O O Y O Y Sr Sr O Sr O O Y Sr Y O O", "tags": "100011010110110101000100011010111101001101001011100110001101101100100010121122221211212212122221111112212112212121122112222121111212211211122212111111111111111111", "positions_angstrom": [[-0.019, 4.841, 12.421], [0.661, 9.747, 8.101], [6.392, 0.08, 5.836], [7.056, 6.276, 7.726], [9.437, 1.739, 11.923], [6.676, 4.276, 9.58], [3.548, 4.322, 8.348], [0.623, 8.039, 12.735], [1.014, 5.761, 5.478], [2.01, 9.094, 10.513], [8.737, 6.847, 12.435], [2.032, 4.522, 5.777], [5.498, 0.615, 13.488], [6.088, 8.843, 9.733], [0.21, 8.219, 5.983], [8.788, 1.959, 9.364], [8.786, 9.761, 6.826], [3.863, 5.397, 9.463], [6.623, 9.384, 8.25], [3.448, 2.837, 8.995], [7.683, 5.137, 8.657], [4.001, 10.54, 13.318], [4.848, 4.446, 7.378], [6.923, 8.059, 5.9], [3.56, 4.6, 5.125], [10.175, 6.572, 9.473], [5.354, 5.096, 11.609], [0.083, 6.417, 7.889], [1.565, 10.18, 9.383], [8.781, 2.547, 7.85], [6.796, 9.691, 10.858], [2.37, 4.3, 11.776], [3.476, 8.642, 11.08], [3.951, 9.077, 12.576], [0.452, 0.403, 5.722], [0.395, 3.288, 10.243], [10.4, 6.648, 6.279], [6.131, 1.59, 6.403], [0.919, 5.823, 10.183], [0.313, 6.931, 15.6], [1.228, 3.154, 5.328], [0.933, 4.526, 11.14], [7.602, 1.926, 6.962], [0.953, 1.858, 6.289], [9.913, 7.948, 10.301], [5.069, 4.354, 5.772], [8.775, 5.777, 9.655], [5.977, 7.152, 9.998], [6.084, 2.599, 11.594], [2.431, 1.623, 6.898], [10.278, 2.245, 7.343], [10.016, 1.93, 10.453], [9.702, 8.11, 11.981], [3.51, 1.493, 8.091], [5.62, 2.829, 5.451], [5.017, 1.381, 7.557], [9.437, 7.674, 15.946], [6.598, 4.055, 11.193], [8.871, 6.285, 5.793], [4.754, 6.21, 10.542], [0.638, 0.744, 10.187], [7.275, 6.494, 6.134], [7.918, 4.422, 11.989], [8.974, 5.308, 12.853], [2.263, 4.556, 7.389], [8.531, 4.134, 7.718], [4.488, 9.075, 9.905], [10.399, 9.663, 6.655], [6.222, 5.468, 5.379], [3.064, 0.186, 8.9], [3.589, 7.031, 11.306], [7.186, 9.444, 6.715], [9.693, 8.988, 16.944], [3.994, 9.988, 22.976], [5.777, 1.41, 16.973], [9.17, 7.909, 18.926], [9.23, 2.341, 20.975], [7.49, 7.547, 22.931], [7.496, 9.99, 22.979], [5.742, 3.588, 22.559], [5.713, 2.04, 18.825], [7.493, 0.93, 21.454], [9.407, 1.261, 17.169], [7.534, 1.084, 19.324], [3.992, 2.295, 22.926], [0.536, 0.006, 17.64], [3.996, 6.175, 21.453], [9.243, -0.189, 21.165], [5.708, 6.018, 17.441], [3.991, 4.738, 22.984], [3.991, 8.738, 18.484], [2.236, 2.334, 20.974], [0.497, 4.734, 22.989], [9.238, 7.588, 20.973], [5.745, -0.188, 21.162], [9.499, 4.011, 17.566], [3.726, 2.833, 14.006], [0.428, 9.151, 19.184], [2.476, 2.408, 18.902], [7.571, 6.376, 19.326], [0.413, 6.502, 19.12], [5.746, 8.84, 22.551], [5.739, 2.338, 20.971], [3.81, 5.086, 17.754], [7.492, 4.739, 22.988], [2.274, 2.686, 15.415], [3.369, 10.384, 14.839], [0.487, 2.292, 22.929], [9.24, 3.589, 22.563], [5.749, 7.74, 18.657], [5.745, 5.059, 21.169], [3.976, 1.06, 19.35], [7.493, 6.178, 21.459], [3.96, 6.408, 19.385], [5.684, 8.541, 16.624], [2.247, 8.837, 22.552], [0.497, 6.172, 21.456], [9.048, 2.339, 18.828], [1.146, 4.327, 15.578], [2.252, 7.584, 20.967], [7.486, 2.296, 22.932], [4.0, 7.545, 22.924], [9.245, 5.062, 21.176], [2.19, 7.877, 18.836], [3.993, 0.926, 21.451], [0.563, 5.458, 17.176], [2.371, 6.52, 17.309], [8.189, 8.046, 15.069], [0.498, 1.41, 19.277], [0.502, 7.543, 22.923], [4.271, 3.534, 18.952], [2.245, 5.056, 21.166], [9.244, 8.841, 22.556], [3.924, 3.731, 16.314], [8.99, 6.596, 17.194], [0.495, 9.984, 22.982], [7.567, 5.02, 17.644], [3.75, 8.861, 16.16], [1.852, 4.184, 18.233], [2.241, -0.192, 21.163], [0.492, 0.924, 21.456], [2.243, 3.588, 22.559], [3.809, 7.345, 14.99], [5.746, 7.587, 20.967], [0.652, 1.796, 14.667], [3.011, 0.872, 12.291], [7.729, 1.624, 14.528], [7.452, 8.859, 18.684], [3.844, 2.788, 11.902], [2.022, 1.494, 17.14], [9.295, 2.908, 15.24], [6.188, 6.706, 14.929], [7.49, 10.206, 16.403], [7.27, 3.495, 18.824], [0.696, 0.103, 12.933], [1.937, 9.159, 17.11], [9.06, 9.53, 12.372], [5.707, 2.516, 15.151], [1.921, 6.341, 13.78], [7.518, 0.617, 12.343], [8.833, 4.931, 14.38], [6.988, 4.138, 15.987]]}, "run_times": ["melt and quench of 2 cells with the learned potential PET-MAD, 64 runs (162 atoms): 1,998 to 7,492 s each on 4 vCPUs (AMD EPYC, Intel Xeon).", "r²SCAN relaxation, 128 runs (162 atoms): 122 to 1,138 s each on 16 vCPUs (AMD EPYC, Intel Xeon).", "HSE06 single point, 4 runs (162 atoms): 464 to 1,174 s each on 16 vCPUs (AMD EPYC, Intel Xeon)."]}